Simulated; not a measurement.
{"formula": "La6In5Al", "space_group": "Immm", "property": "optical response and colour of a metal", "method": {"name": "r²SCAN", "program": "dft", "known_error": "In our tests on 21 metals, its reflectance near 633 nm missed the measured one by 4 percentage points in the median, but by 19 to 28 in copper, TiN and AuAl₂, and in an earlier test by 38 in VN."}, "notes": ["The spectrum is that of independent particles, without local fields or spin–orbit coupling. The free electrons' damping isn't calculated, but taken as 0.1 eV. The transitions between bands are smeared by 0.1 eV, and their lifetimes, which would smooth peaks and dips, are left out.", "A reflectance is a flat surface's at normal incidence, and the colour is that of its mirror reflection in daylight. They and ε are means over polarisations. The film is free-standing and has that mean ε, and the sunlight is AM1.5G. The sphere is far smaller than the wavelength, and a value for a range is a mean over photon energy. The dip is the lowest clear local minimum from 390 to 750 nm, and its place is only rough.", "r²SCAN misplaces the f levels of La, so the transitions from or to them are unreliable.", "The lowest plasmon is taken as the first energy at which ε₁ rises through zero with an ε₂ under 2, or under 5 if that zero is sharp. The strongest peak of energy loss can lie far higher. Over 8 eV ε₁ often grazes zero, so the plasmon can be many eV wide, and another zero could have counted. Its energy hasn't been tested against measurement."], "values": {"unscreened_plasma_energy_of_free_electrons_eV": 2.9, "least_unscreened_plasma_energy_over_polarisations_eV": 2.8, "polarisation_of_plasmon_and_onset": "none, as they are those of the mean ε", "lowest_plasmon_eV": 11.59, "interband_onset_eV": null, "reflectance_percent": {"450 nm": 59, "550 nm": 62, "633 nm": 56, "650 nm": 57}, "permittivity_at_633_nm": {"ε1": -1.8, "ε2": 21}, "dip_in_reflectance": {"wavelength_nm": 630, "reflectance_percent": 56}, "interband_ε2": {"0.5 eV": 12, "0.75 eV": 32, "1 eV": 54, "1.25 eV": 47, "1.5 eV": 36, "2 eV": 21, "3 eV": 9.7, "5 eV": 5.1}, "plasmonic_quality_−ε1/ε2_at_633_nm": 0.09, "colour_CIELAB": {"L*": 82, "a*": -5, "b*": 1, "C*": 5}, "sunlight_absorbed_by_an_opaque_piece_percent": 38, "daylight_through_a_10_nm_film_percent": 20, "width_of_hyperbolic_range_eV": 0.0, "absorption_of_a_small_sphere_in_water_um2_per_um3": {"400 to 700 nm": 18, "700 to 1350 nm": 3.8}, "mean_interband_ε2_from_800_to_2500_nm": 39}, "structure": {"cell": {"a": 5.572, "b": 7.856, "c": 16.704}, "sites": [["La", "4g", 0, 0.257, 0], ["La", "8l", 0, 0.2463, 0.3363], ["In", "2b", 0, 0.5, 0.5], ["In", "4i", 0, 0, 0.1662], ["In", "4j", 0.5, 0, 0.3295], ["Al", "2c", 0.5, 0.5, 0]], "relaxed_in": "r²SCAN", "starting_structure": "a calculated one from the Alexandria database"}, "ground_state": {"method": "r²SCAN", "program": "dft", "energy_above_hull_meV_per_atom": 35, "magnetic_order": "none"}, "notes_on_the_results": {"notes": ["The free electrons' plasma energy is 2.90 eV (2.8 along a, 3.1 along b and 2.8 along c). The mean ε₁ first rises through zero at 0.44 eV, but with an ε₂ of 19 that is too damped to count as a plasmon. The lowest zero that is sharp, or has little loss, is the plasmon at 11.59 eV.", "Up to 8 eV, the mean ε₂ of the transitions between bands has local peaks of 56 at 1.1 eV, 6.6 at 4.7 eV and 8.1 at 5.7 eV. It is already over 1 at 0.3 eV, the lowest energy that is looked at, so no onset is given. A clear window, in which it stays under 1 just above the plasmon, is looked for only where the plasmon lies under 5 eV.", "Between 0.5 and 5 eV, a small sphere of it in water absorbs with its most prominent peak at 4.13 eV, where its cross-section for each volume is 96 μm² per μm³ and ε is −2.6 + 4.4i. The sphere's plasmon needs ε₁ near −3.5 and a small ε₂.", "From 5.35 eV to 5.40 eV, ε₁ is negative for one polarisation and positive for another. But to count as hyperbolic it has to be larger in size than ε₂ in both, and no such range is 0.05 eV wide. Within that stretch it comes nearest at 5.37 eV, where ε is −0.09 + 5.5i along a, 0.06 + 5.5i along b and 0.08 + 5.5i along c."]}, "run_times": {"this_property": ["r²SCAN single point with independent-particle optics (12 atoms, 200 k-points, 100-point k-mesh for the optics, 239 bands, k·p interpolation between the k-points): 4.7 min on 4 vCPUs (AMD EPYC)."]}}